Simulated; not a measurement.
{"material": "amorphous Sr₀.₇Hf₀.₃O₁.₃ on monolayer MoS₂", "family": "amorphous insulators on monolayer channels", "design": {"channel": "MoS2", "host": "Sr", "guest": "Hf", "share": 0.3, "nitrogen": 0}, "what": "one cell of amorphous Sr₀.₇Hf₀.₃O₁.₃", "formula": "Hf13Sr30O56", "method": "Quenched from the melt with the learned potential PET-MAD, which also gave the vibrations, and relaxed with its cell in r²SCAN (our DFT code). The gap with vibrations is from one snapshot, so its difference from the gap at rest is noisy. A gap is at Γ. It passes over one filled level for every 20 anions, and up to as many empty ones that are spread over fewer than ten atoms. Our DFT code is version 0.2.0, and VASP is version 6.6.1, in our patched build r10. PET-MAD gives forces in two ways, as the gradient of its energy and by a quicker direct prediction, which needn't agree with it. This cell was quenched with the gradient, and the glasses in the method's own check against measurements with the direct forces. The optical permittivity is from r²SCAN in VASP.", "check_against_measurements": {"summary": "This method failed its check, against 20 barriers for holes by photoemission on MoS₂ and WS₂ of one or more layers. A change of insulator was 1.31 eV off (root mean square), where 0.5 was allowed and predicting no change gives 1.28. The values were 1.0 eV off, and the worst, one each of TiO₂ and ZnO, 2.5 eV. Three changes of channel on silica were 0.95 eV off, against 0.57. Six conduction edges by internal photoemission were from 0.4 eV too low to 1.4 eV too high. These figures are from before hydrogen was tethered to the anions in the melt. The channel's gap, which the barrier for electrons subtracts, is unchecked, as are the density, the permittivity and the bonds.", "properties": {}}, "caveats": ["By our own rule, a cell is partly crystallised if its cations' strongest Bragg peak is over half a perfect crystal's. Glassy ones have 0.15 to 0.4 of it, and some lie between.", "The hybrid's gaps of these glasses can miss those of real films by about 2 eV either way. Silica's is 9.9 eV against a measured 8.9 (Afanas'ev and Stesmans, 2000)."], "quench_ps": 13.8, "partly_crystallised": false, "density_g_cm3": 5.504, "optical_permittivity_zz": 3.272, "gap_ev": {"r2scan": 3.113, "hse06": 4.045, "dielectric_dependent_pbe0": 5.252, "dielectric_dependent_pbe0_with_vibrations": 4.902}, "cations": {"Hf": {"anions_around": 5.077, "median_bond_angstrom": 2.036}, "Sr": {"anions_around": 5.733, "median_bond_angstrom": 2.546}}, "largest_force_left_ev_angstrom": 0.036, "structure_from_learned_potential": {"lattice_angstrom": [[12.088, 0.0, 0.0], [0.0, 12.088, 0.0], [0.0, 0.0, 12.088]], "sites_fractional": [["O", 0.6851, 0.4176, 0.3591], ["Hf", 0.4819, 0.1965, 0.6293], ["Sr", 0.0867, 0.8242, 0.3556], ["Hf", 0.9986, 0.0803, 0.2807], ["O", 0.9926, 0.8169, 0.5407], ["O", 0.7522, 0.0326, 0.4486], ["Sr", 0.7829, 0.1217, 0.0928], ["Hf", 0.9534, 0.5892, 0.1583], ["Hf", 0.8134, 0.4743, 0.6715], ["Sr", 0.708, 0.2355, 0.4377], ["O", 0.3906, 0.2454, 0.2243], ["O", 0.9324, 0.4941, 0.7946], ["Sr", 0.2619, 0.3755, 0.61], ["Sr", 0.125, 0.4169, 0.89], ["O", 0.9179, 0.9376, 0.272], ["O", 0.7692, 0.0562, 0.888], ["O", 0.2498, 0.7301, 0.4122], ["O", 0.4889, 0.3204, 0.7324], ["Sr", 0.4482, 0.7436, 0.4418], ["O", 0.2018, 0.0505, 0.8876], ["Sr", 0.5692, 0.4436, 0.8871], ["Hf", 0.4192, 0.9192, 0.673], ["O", 0.3348, 0.1903, 0.553], ["O", 0.7273, 0.4748, 0.0144], ["O", 0.5795, 0.7548, 0.2631], ["Sr", 0.1798, 0.1172, 0.6805], ["O", 0.9617, 0.9033, 0.9083], ["Sr", 0.2508, 0.6552, 0.1027], ["O", 0.5097, 0.5548, 0.4666], ["Sr", 0.7672, 0.3855, 0.1978], ["O", 0.4074, 0.7579, 0.6471], ["O", 0.0049, 0.459, 0.2602], ["Sr", 0.9807, 0.3437, 0.4363], ["O", 0.8299, 0.343, 0.5804], ["Sr", 0.6112, 0.7209, 0.7697], ["O", 0.8365, 0.7382, 0.7593], ["O", 0.4163, 0.0104, 0.2526], ["Sr", 0.176, 0.5489, 0.3485], ["O", 0.751, 0.3739, 0.8007], ["Sr", 0.0113, 0.8671, 0.0964], ["O", 0.0783, 0.6893, 0.2077], ["Sr", 0.0081, 0.1059, 0.9044], ["Sr", 0.4754, 0.8586, 0.1403], ["O", 0.8057, 0.9325, 0.6662], ["Sr", 0.5645, 0.9997, 0.8993], ["O", 0.2666, 0.9477, 0.6054], ["Hf", 0.5085, 0.1225, 0.172], ["O", 0.24, 0.8576, 0.0542], ["O", 0.4962, 0.9537, 0.5204], ["Hf", 0.8491, 0.7626, 0.5973], ["O", 0.6378, 0.1317, 0.6137], ["O", 0.3163, 0.4909, 0.2094], ["Sr", 0.698, 0.6752, 0.0575], ["O", 0.1304, 0.4426, 0.4953], ["O", 0.5888, 0.9118, 0.7175], ["O", 0.8054, 0.5977, 0.2226], ["O", 0.2021, 0.2865, 0.048], ["O", 0.6233, 0.998, 0.1377], ["O", 0.4313, 0.0835, 0.7442], ["Hf", 0.3307, 0.3553, 0.1196], ["O", 0.4373, 0.1003, 0.0274], ["O", 0.8457, 0.6005, 0.5601], ["O", 0.9082, 0.7047, 0.0433], ["O", 0.3962, 0.8747, 0.8487], ["O", 0.7126, 0.8026, 0.5067], ["Sr", 0.7205, 0.8995, 0.3038], ["Sr", 0.0054, 0.6812, 0.8702], ["Sr", 0.9428, 0.0216, 0.5492], ["Sr", 0.024, 0.3071, 0.1324], ["O", 0.0313, 0.0908, 0.1134], ["Hf", 0.5204, 0.4664, 0.6042], ["Sr", 0.3518, 0.6481, 0.8206], ["O", 0.4291, 0.3669, 0.998], ["Hf", 0.6601, 0.9659, 0.5716], ["O", 0.526, 0.6351, 0.9243], ["Hf", 0.2422, 0.8939, 0.8938], ["O", 0.0358, 0.147, 0.4286], ["Hf", 0.8144, 0.9025, 0.8391], ["Sr", 0.3099, 0.042, 0.4202], ["O", 0.1697, 0.7836, 0.801], ["Sr", 0.4938, 0.4009, 0.3329], ["O", 0.6358, 0.2259, 0.2023], ["O", 0.8899, 0.2137, 0.2545], ["O", 0.5233, 0.3223, 0.5131], ["O", 0.1511, 0.0012, 0.2895], ["O", 0.8906, 0.2678, 0.9777], ["O", 0.1986, 0.5866, 0.9366], ["Sr", 0.1949, 0.7632, 0.6033], ["O", 0.2032, 0.2896, 0.7719], ["O", 0.652, 0.5317, 0.6803], ["O", 0.9794, 0.1193, 0.7109], ["Sr", 0.7035, 0.6075, 0.394], ["Sr", 0.2411, 0.0659, 0.1201], ["Hf", 0.8501, 0.4175, 0.9279], ["O", 0.9753, 0.4781, 0.0298], ["Sr", 0.3515, 0.2167, 0.8801], ["O", 0.3872, 0.5163, 0.677], ["O", 0.6938, 0.8336, 0.9241], ["Sr", 0.7945, 0.1907, 0.7347]]}, "structure_after_r2scan": {"lattice_angstrom": [[11.928, 0.108, -0.262], [0.108, 12.164, -0.152], [-0.262, -0.152, 12.161]], "sites_fractional": [["O", 0.6919, 0.4167, 0.3598], ["Hf", 0.4807, 0.1998, 0.6288], ["Sr", 0.0861, 0.8238, 0.3576], ["Hf", 0.0046, 0.0815, 0.284], ["O", 0.9885, 0.8099, 0.5366], ["O", 0.7467, 0.0276, 0.4503], ["Sr", 0.7886, 0.1177, 0.0967], ["Hf", 0.9551, 0.5896, 0.1584], ["Hf", 0.8108, 0.4737, 0.6734], ["Sr", 0.7061, 0.2338, 0.4388], ["O", 0.3931, 0.2466, 0.221], ["O", 0.9317, 0.4927, 0.7987], ["Sr", 0.2589, 0.375, 0.6119], ["Sr", 0.1238, 0.4165, 0.8885], ["O", 0.9169, 0.945, 0.2697], ["O", 0.7726, 0.0558, 0.8884], ["O", 0.2518, 0.7295, 0.4135], ["O", 0.4835, 0.3277, 0.7278], ["Sr", 0.4522, 0.745, 0.4437], ["O", 0.1994, 0.0514, 0.8841], ["Sr", 0.5649, 0.4457, 0.8866], ["Hf", 0.4189, 0.9228, 0.6751], ["O", 0.3313, 0.1901, 0.5511], ["O", 0.729, 0.478, 0.0169], ["O", 0.5747, 0.754, 0.2577], ["Sr", 0.1712, 0.121, 0.6722], ["O", 0.9652, 0.9002, 0.9096], ["Sr", 0.256, 0.6542, 0.1057], ["O", 0.5083, 0.5536, 0.4653], ["Sr", 0.7705, 0.3847, 0.1989], ["O", 0.4134, 0.7611, 0.6506], ["O", 0.004, 0.4596, 0.2598], ["Sr", 0.9757, 0.3475, 0.4354], ["O", 0.8288, 0.3418, 0.5828], ["Sr", 0.6076, 0.7217, 0.7703], ["O", 0.8359, 0.7387, 0.7583], ["O", 0.4212, 0.0146, 0.2537], ["Sr", 0.1795, 0.5467, 0.3503], ["O", 0.7475, 0.3769, 0.7999], ["Sr", 0.0143, 0.8661, 0.0986], ["O", 0.0832, 0.6873, 0.2094], ["Sr", 0.0041, 0.1025, 0.9053], ["Sr", 0.4703, 0.8621, 0.1347], ["O", 0.8081, 0.9295, 0.6647], ["Sr", 0.5682, 0.9999, 0.9042], ["O", 0.2621, 0.9468, 0.6066], ["Hf", 0.5124, 0.1211, 0.1741], ["O", 0.2437, 0.8586, 0.0494], ["O", 0.4897, 0.9503, 0.5219], ["Hf", 0.8468, 0.7604, 0.5972], ["O", 0.6366, 0.1308, 0.6119], ["O", 0.3169, 0.4881, 0.2071], ["Sr", 0.696, 0.6794, 0.0587], ["O", 0.1263, 0.4492, 0.4957], ["O", 0.5939, 0.9142, 0.719], ["O", 0.8089, 0.6067, 0.2252], ["O", 0.2025, 0.2843, 0.0419], ["O", 0.6265, 0.9958, 0.1363], ["O", 0.4364, 0.0885, 0.7429], ["Hf", 0.3335, 0.3538, 0.1148], ["O", 0.4354, 0.0978, 0.0296], ["O", 0.8394, 0.5974, 0.5643], ["O", 0.9097, 0.7027, 0.0429], ["O", 0.3958, 0.882, 0.8485], ["O", 0.7061, 0.8001, 0.505], ["Sr", 0.7198, 0.8958, 0.3024], ["Sr", 0.0079, 0.6809, 0.8715], ["Sr", 0.9383, 0.0169, 0.548], ["Sr", 0.0282, 0.3063, 0.1329], ["O", 0.0307, 0.0922, 0.1157], ["Hf", 0.5151, 0.4687, 0.6024], ["Sr", 0.348, 0.6502, 0.8206], ["O", 0.4331, 0.3631, 0.9978], ["Hf", 0.6572, 0.9642, 0.5717], ["O", 0.5252, 0.6385, 0.9243], ["Hf", 0.24, 0.8959, 0.8907], ["O", 0.042, 0.1397, 0.4373], ["Hf", 0.814, 0.9005, 0.8373], ["Sr", 0.3124, 0.037, 0.4216], ["O", 0.1709, 0.7806, 0.7978], ["Sr", 0.4965, 0.4008, 0.3327], ["O", 0.6413, 0.223, 0.2071], ["O", 0.8991, 0.2186, 0.2583], ["O", 0.5221, 0.3225, 0.5122], ["O", 0.1547, 0.9951, 0.2856], ["O", 0.886, 0.2691, 0.9804], ["O", 0.2019, 0.5854, 0.9366], ["Sr", 0.1991, 0.7583, 0.6022], ["O", 0.2014, 0.2904, 0.7682], ["O", 0.6474, 0.5337, 0.6823], ["O", 0.9746, 0.1181, 0.7118], ["Sr", 0.7029, 0.6077, 0.391], ["Sr", 0.2424, 0.0674, 0.1204], ["Hf", 0.8492, 0.4184, 0.93], ["O", 0.9806, 0.4767, 0.031], ["Sr", 0.3488, 0.2117, 0.8792], ["O", 0.3807, 0.5239, 0.6699], ["O", 0.6982, 0.8354, 0.9246], ["Sr", 0.7911, 0.1923, 0.7378]]}, "run_times": ["r²SCAN and HSE06 on the channel in our DFT code, 2 runs (3 to 12 atoms): 8 to 30 s each on 16 vCPUs (AMD EPYC, Intel Xeon).", "melt and quench of the film with PET-MAD, 16 runs (120 atoms): 1,386 to 1,909 s each on 4 vCPUs (AMD EPYC).", "relaxation of the sheet on the film with PET-MAD and D3, 16 runs (156 atoms): 379 to 689 s each on 4 vCPUs (AMD EPYC).", "r²SCAN+rVV10 relaxation of the stack in our DFT code, 16 runs (156 atoms): 99 to 565 s each on 16 vCPUs (AMD EPYC, Intel Xeon).", "melt, quench and vibrations of the glass with PET-MAD, on its energy's gradient, 6 runs (99 atoms): 1,680 to 2,573 s each on 4 vCPUs (Intel Xeon).", "r²SCAN relaxation of the glass in our DFT code, 6 runs (99 atoms): 107 to 550 s each on 16 vCPUs (AMD EPYC).", "levels of the glass in our DFT code, once with HSE06 and twice with dielectric-dependent PBE0, 6 runs (99 atoms): 433 to 685 s each on 16 vCPUs (AMD EPYC, Intel Xeon)."]}